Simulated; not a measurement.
{"series": "A molecule breaks one of a surface atom's bonds (the etchant: HCl; the proton's relay: none; the surface: Si₀.₅Ge₀.₅(100)-(2×1), with one Cl on each dimer atom; the site: 3; the atom's end groups at first: Cl; the kind of bond: one to the solid; the earlier steps' gas: HCl)", "what_changes": "the number of earlier steps on that atom, and where an atom has unlike bonds the one that breaks", "about": "These values are gathered from the members' own records, and the series may have further members that aren't given here. A pair of members is compared in the methods that have both. The methods disagree on it if two put it in opposite orders, each by more than any stated margin, and it's otherwise too close to tell if one is within that margin. Signs are counted likewise. A percentage is null where the mean size is within the margin. Agreement between methods doesn't show that they're right.", "quantities": [{"quantity": "the barrier from the lowest earlier minimum on the surface to the saddle, in eV", "methods_and_checks": [{"for": ["0, (*Ge)₂(*SiCl)GeCl, bond to *Ge (a back bond)", "2, (*Ge)GeCl₃, bond to *Ge (a back bond)"], "about": "Plane-wave PAW DFT on slabs in VASP 6.6.1, with no zero-point terms. A learned potential proposed the structures, r²SCAN+rVV10 converged them, and any other method is a single point on those. Where 17 saddles from the same search were set against experiments, mostly for small molecules on silicon and metals, r²SCAN+rVV10's energy from the gas was off by 0.38 eV on average (70% of their mean size), and too low in 16. Against seven measured activation energies of eliminations from silanes, halodisilanes and germanes in the gas, r²SCAN+rVV10 with zero-point terms was off by 0.18 eV on average (8%), and missed our mark on the changes between like reactions (0.28 eV off, or about 100% of their mean size). On those molecules ωB97M-V (7%) and CCSD(T) (5%) met our marks. The highest step of one atom's removal didn't predict the measured activation energies of eight whole etches of Si and SiO₂, and missed our mark. Three of those, all by halogens or their atoms, had a stage for which no path to a stable product was found, and the other five were off by 0.8 eV on average (about 80%). These checks, and any counts of repeated searches, are from calculations in our DFT code, another code. The quickest 26 of 28 steps that were searched afresh in both codes had the same sort of outcome, though in one a search found only a part of the path. Their r²SCAN+rVV10 barriers and other energies differed by a mean 0.018 eV (under 2%), and by at most 0.05 eV but for two reaction energies (0.13 and 0.28 eV), whose searches probably found different products. The other 2 weren't compared. RPBE has no dispersion term, so can put a state that dispersion binds, as it does a large adsorbed molecule, far too high. The methods' agreement is therefore also counted without it."}, {"for": ["0, (*Ge)₂(*SiCl)GeCl, bond to *SiCl (a dimer bond)", "1, (*Ge)₂GeCl₂, bond to *Ge (a back bond)"], "about": "Plane-wave PAW DFT on slabs in VASP 6.6.1, with no zero-point terms. A learned potential proposed the structures, r²SCAN+rVV10 converged them, and any other method is a single point on those. Where 17 saddles from the same search were set against experiments, mostly for small molecules on silicon and metals, r²SCAN+rVV10's energy from the gas was off by 0.38 eV on average (70% of their mean size), and too low in 16. Against seven measured activation energies of eliminations from silanes, halodisilanes and germanes in the gas, r²SCAN+rVV10 with zero-point terms was off by 0.18 eV on average (8%), and missed our mark on the changes between like reactions (0.28 eV off, or about 100% of their mean size). On those molecules ωB97M-V (7%) and CCSD(T) (5%) met our marks. The highest step of one atom's removal didn't predict the measured activation energies of eight whole etches of Si and SiO₂, and missed our mark. Three of those, all by halogens or their atoms, had a stage for which no path to a stable product was found, and the other five were off by 0.8 eV on average (about 80%). These checks, and any counts of repeated searches, are from calculations in our DFT code, another code. The quickest 26 of 28 steps that were searched afresh in both codes had the same sort of outcome, though in one a search found only a part of the path. Their r²SCAN+rVV10 barriers and other energies differed by a mean 0.018 eV (under 2%), and by at most 0.05 eV but for two reaction energies (0.13 and 0.28 eV), whose searches probably found different products. The other 2 weren't compared. RPBE has no dispersion term, so can put a state that dispersion binds, as it does a large adsorbed molecule, far too high. The methods' agreement is therefore also counted without it. A value “on a cluster” is a hybrid's on the slab, corrected to the named method on a cluster that is cut from it, and so isn't independent of that hybrid's."}], "members": [{"member": "0, (*Ge)₂(*SiCl)GeCl, bond to *Ge (a back bond)", "note": "Its own record lists a doubt. At its highest saddle the H enters the bond while the Cl goes to a third atom. The acid then adds across the bond the other way round, and the H and the Cl change places. ", "r²SCAN+rVV10": 1.47, "HSE06-D3(BJ)": 1.59, "rev-vdW-DF2": 1.31, "RPBE": 1.96}, {"member": "0, (*Ge)₂(*SiCl)GeCl, bond to *SiCl (a dimer bond)", "note": "Its own record lists a doubt.", "r²SCAN+rVV10": 1.63, "HSE06-D3(BJ)": 1.81, "rev-vdW-DF2": 1.49, "RPBE": 2.19, "ωB97M-V on a cluster": 1.94}, {"member": "1, (*Ge)₂GeCl₂, bond to *Ge (a back bond)", "note": "Its own record lists a doubt. Its layer is crowded, and the value includes that strain or its relief.", "r²SCAN+rVV10": 1.61, "HSE06-D3(BJ)": 1.77, "rev-vdW-DF2": 1.4, "RPBE": 1.85, "ωB97M-V on a cluster": 2.05}, {"member": "2, (*Ge)GeCl₃, bond to *Ge (a back bond)", "note": "No path was found. Earlier steps left its group in a pit, and the value includes the relief of any strain there. Its layer is crowded, and the value includes that strain or its relief."}], "agreement": {"margin": 0.03, "all methods but RPBE and ωB97M-V on a cluster": {"on_each_member's_sign": {"agree": 3, "disagree": 0}, "on_each_pair's_order": {"agree": 2, "disagree": 0, "too_close_to_tell": 1}}, "all methods": {"on_each_member's_sign": {"agree": 3, "disagree": 0}, "on_each_pair's_order": {"agree": 1, "disagree": 2}}, "HSE06-D3(BJ) against r²SCAN+rVV10": {"on_each_member's_sign": {"agree": 3, "disagree": 0}, "on_each_pair's_order": {"agree": 2, "disagree": 0, "too_close_to_tell": 1}, "mean_difference": 0.153, "mean_absolute_difference_as_percent_of_the_mean_size": 9.8, "mean_absolute_difference_in_changes_between_members_as_percent_of_their_mean_size": 37.5}, "rev-vdW-DF2 against r²SCAN+rVV10": {"on_each_member's_sign": {"agree": 3, "disagree": 0}, "on_each_pair's_order": {"agree": 2, "disagree": 0, "too_close_to_tell": 1}, "mean_difference": -0.17, "mean_absolute_difference_as_percent_of_the_mean_size": 10.8, "mean_absolute_difference_in_changes_between_members_as_percent_of_their_mean_size": 43.8}, "RPBE against r²SCAN+rVV10": {"on_each_member's_sign": {"agree": 3, "disagree": 0}, "on_each_pair's_order": {"agree": 1, "disagree": 1, "too_close_to_tell": 1}, "mean_difference": 0.43, "mean_absolute_difference_as_percent_of_the_mean_size": 27.4, "mean_absolute_difference_in_changes_between_members_as_percent_of_their_mean_size": 200.0}, "ωB97M-V on a cluster against r²SCAN+rVV10": {"on_each_member's_sign": {"agree": 2, "disagree": 0}, "on_each_pair's_order": {"agree": 0, "disagree": 0, "too_close_to_tell": 1}, "mean_difference": 0.375, "mean_absolute_difference_as_percent_of_the_mean_size": 23.1, "mean_absolute_difference_in_changes_between_members_as_percent_of_their_mean_size": null}}}, {"quantity": "the largest rise on the whole way from the reactants to the products, any desorption included, in eV", "methods_and_checks": [{"for": ["0, (*Ge)₂(*SiCl)GeCl, bond to *Ge (a back bond)", "2, (*Ge)GeCl₃, bond to *Ge (a back bond)"], "about": "Plane-wave PAW DFT on slabs in VASP 6.6.1, with no zero-point terms. A learned potential proposed the structures, r²SCAN+rVV10 converged them, and any other method is a single point on those. Where 17 saddles from the same search were set against experiments, mostly for small molecules on silicon and metals, r²SCAN+rVV10's energy from the gas was off by 0.38 eV on average (70% of their mean size), and too low in 16. Against seven measured activation energies of eliminations from silanes, halodisilanes and germanes in the gas, r²SCAN+rVV10 with zero-point terms was off by 0.18 eV on average (8%), and missed our mark on the changes between like reactions (0.28 eV off, or about 100% of their mean size). On those molecules ωB97M-V (7%) and CCSD(T) (5%) met our marks. The highest step of one atom's removal didn't predict the measured activation energies of eight whole etches of Si and SiO₂, and missed our mark. Three of those, all by halogens or their atoms, had a stage for which no path to a stable product was found, and the other five were off by 0.8 eV on average (about 80%). These checks, and any counts of repeated searches, are from calculations in our DFT code, another code. The quickest 26 of 28 steps that were searched afresh in both codes had the same sort of outcome, though in one a search found only a part of the path. Their r²SCAN+rVV10 barriers and other energies differed by a mean 0.018 eV (under 2%), and by at most 0.05 eV but for two reaction energies (0.13 and 0.28 eV), whose searches probably found different products. The other 2 weren't compared. RPBE has no dispersion term, so can put a state that dispersion binds, as it does a large adsorbed molecule, far too high. The methods' agreement is therefore also counted without it."}, {"for": ["0, (*Ge)₂(*SiCl)GeCl, bond to *SiCl (a dimer bond)", "1, (*Ge)₂GeCl₂, bond to *Ge (a back bond)"], "about": "Plane-wave PAW DFT on slabs in VASP 6.6.1, with no zero-point terms. A learned potential proposed the structures, r²SCAN+rVV10 converged them, and any other method is a single point on those. Where 17 saddles from the same search were set against experiments, mostly for small molecules on silicon and metals, r²SCAN+rVV10's energy from the gas was off by 0.38 eV on average (70% of their mean size), and too low in 16. Against seven measured activation energies of eliminations from silanes, halodisilanes and germanes in the gas, r²SCAN+rVV10 with zero-point terms was off by 0.18 eV on average (8%), and missed our mark on the changes between like reactions (0.28 eV off, or about 100% of their mean size). On those molecules ωB97M-V (7%) and CCSD(T) (5%) met our marks. The highest step of one atom's removal didn't predict the measured activation energies of eight whole etches of Si and SiO₂, and missed our mark. Three of those, all by halogens or their atoms, had a stage for which no path to a stable product was found, and the other five were off by 0.8 eV on average (about 80%). These checks, and any counts of repeated searches, are from calculations in our DFT code, another code. The quickest 26 of 28 steps that were searched afresh in both codes had the same sort of outcome, though in one a search found only a part of the path. Their r²SCAN+rVV10 barriers and other energies differed by a mean 0.018 eV (under 2%), and by at most 0.05 eV but for two reaction energies (0.13 and 0.28 eV), whose searches probably found different products. The other 2 weren't compared. RPBE has no dispersion term, so can put a state that dispersion binds, as it does a large adsorbed molecule, far too high. The methods' agreement is therefore also counted without it. A value “on a cluster” is a hybrid's on the slab, corrected to the named method on a cluster that is cut from it, and so isn't independent of that hybrid's."}], "members": [{"member": "0, (*Ge)₂(*SiCl)GeCl, bond to *Ge (a back bond)", "note": "Its own record lists a doubt. At its highest saddle the H enters the bond while the Cl goes to a third atom. The acid then adds across the bond the other way round, and the H and the Cl change places. ", "r²SCAN+rVV10": 1.47, "HSE06-D3(BJ)": 1.59, "rev-vdW-DF2": 1.31, "RPBE": 2.02}, {"member": "0, (*Ge)₂(*SiCl)GeCl, bond to *SiCl (a dimer bond)", "note": "Its own record lists a doubt.", "r²SCAN+rVV10": 1.63, "HSE06-D3(BJ)": 1.81, "rev-vdW-DF2": 1.49, "RPBE": 2.23, "ωB97M-V on a cluster": 1.94}, {"member": "1, (*Ge)₂GeCl₂, bond to *Ge (a back bond)", "note": "Its own record lists a doubt. Its layer is crowded, and the value includes that strain or its relief.", "r²SCAN+rVV10": 1.61, "HSE06-D3(BJ)": 1.77, "rev-vdW-DF2": 1.4, "RPBE": 1.91, "ωB97M-V on a cluster": 2.05}, {"member": "2, (*Ge)GeCl₃, bond to *Ge (a back bond)", "note": "No path was found. Earlier steps left its group in a pit, and the value includes the relief of any strain there. Its layer is crowded, and the value includes that strain or its relief."}], "agreement": {"margin": 0.03, "all methods but RPBE and ωB97M-V on a cluster": {"on_each_member's_sign": {"agree": 3, "disagree": 0}, "on_each_pair's_order": {"agree": 2, "disagree": 0, "too_close_to_tell": 1}}, "all methods": {"on_each_member's_sign": {"agree": 3, "disagree": 0}, "on_each_pair's_order": {"agree": 1, "disagree": 2}}, "HSE06-D3(BJ) against r²SCAN+rVV10": {"on_each_member's_sign": {"agree": 3, "disagree": 0}, "on_each_pair's_order": {"agree": 2, "disagree": 0, "too_close_to_tell": 1}, "mean_difference": 0.153, "mean_absolute_difference_as_percent_of_the_mean_size": 9.8, "mean_absolute_difference_in_changes_between_members_as_percent_of_their_mean_size": 37.5}, "rev-vdW-DF2 against r²SCAN+rVV10": {"on_each_member's_sign": {"agree": 3, "disagree": 0}, "on_each_pair's_order": {"agree": 2, "disagree": 0, "too_close_to_tell": 1}, "mean_difference": -0.17, "mean_absolute_difference_as_percent_of_the_mean_size": 10.8, "mean_absolute_difference_in_changes_between_members_as_percent_of_their_mean_size": 43.8}, "RPBE against r²SCAN+rVV10": {"on_each_member's_sign": {"agree": 3, "disagree": 0}, "on_each_pair's_order": {"agree": 1, "disagree": 1, "too_close_to_tell": 1}, "mean_difference": 0.483, "mean_absolute_difference_as_percent_of_the_mean_size": 30.8, "mean_absolute_difference_in_changes_between_members_as_percent_of_their_mean_size": 187.5}, "ωB97M-V on a cluster against r²SCAN+rVV10": {"on_each_member's_sign": {"agree": 2, "disagree": 0}, "on_each_pair's_order": {"agree": 0, "disagree": 0, "too_close_to_tell": 1}, "mean_difference": 0.375, "mean_absolute_difference_as_percent_of_the_mean_size": 23.1, "mean_absolute_difference_in_changes_between_members_as_percent_of_their_mean_size": null}}}, {"quantity": "the saddle's energy from the gas, in eV", "methods_and_checks": [{"for": ["0, (*Ge)₂(*SiCl)GeCl, bond to *Ge (a back bond)", "2, (*Ge)GeCl₃, bond to *Ge (a back bond)"], "about": "Plane-wave PAW DFT on slabs in VASP 6.6.1, with no zero-point terms. A learned potential proposed the structures, r²SCAN+rVV10 converged them, and any other method is a single point on those. Where 17 saddles from the same search were set against experiments, mostly for small molecules on silicon and metals, r²SCAN+rVV10's energy from the gas was off by 0.38 eV on average (70% of their mean size), and too low in 16. Against seven measured activation energies of eliminations from silanes, halodisilanes and germanes in the gas, r²SCAN+rVV10 with zero-point terms was off by 0.18 eV on average (8%), and missed our mark on the changes between like reactions (0.28 eV off, or about 100% of their mean size). On those molecules ωB97M-V (7%) and CCSD(T) (5%) met our marks. The highest step of one atom's removal didn't predict the measured activation energies of eight whole etches of Si and SiO₂, and missed our mark. Three of those, all by halogens or their atoms, had a stage for which no path to a stable product was found, and the other five were off by 0.8 eV on average (about 80%). These checks, and any counts of repeated searches, are from calculations in our DFT code, another code. The quickest 26 of 28 steps that were searched afresh in both codes had the same sort of outcome, though in one a search found only a part of the path. Their r²SCAN+rVV10 barriers and other energies differed by a mean 0.018 eV (under 2%), and by at most 0.05 eV but for two reaction energies (0.13 and 0.28 eV), whose searches probably found different products. The other 2 weren't compared. RPBE has no dispersion term, so can put a state that dispersion binds, as it does a large adsorbed molecule, far too high. The methods' agreement is therefore also counted without it."}, {"for": ["0, (*Ge)₂(*SiCl)GeCl, bond to *SiCl (a dimer bond)", "1, (*Ge)₂GeCl₂, bond to *Ge (a back bond)"], "about": "Plane-wave PAW DFT on slabs in VASP 6.6.1, with no zero-point terms. A learned potential proposed the structures, r²SCAN+rVV10 converged them, and any other method is a single point on those. Where 17 saddles from the same search were set against experiments, mostly for small molecules on silicon and metals, r²SCAN+rVV10's energy from the gas was off by 0.38 eV on average (70% of their mean size), and too low in 16. Against seven measured activation energies of eliminations from silanes, halodisilanes and germanes in the gas, r²SCAN+rVV10 with zero-point terms was off by 0.18 eV on average (8%), and missed our mark on the changes between like reactions (0.28 eV off, or about 100% of their mean size). On those molecules ωB97M-V (7%) and CCSD(T) (5%) met our marks. The highest step of one atom's removal didn't predict the measured activation energies of eight whole etches of Si and SiO₂, and missed our mark. Three of those, all by halogens or their atoms, had a stage for which no path to a stable product was found, and the other five were off by 0.8 eV on average (about 80%). These checks, and any counts of repeated searches, are from calculations in our DFT code, another code. The quickest 26 of 28 steps that were searched afresh in both codes had the same sort of outcome, though in one a search found only a part of the path. Their r²SCAN+rVV10 barriers and other energies differed by a mean 0.018 eV (under 2%), and by at most 0.05 eV but for two reaction energies (0.13 and 0.28 eV), whose searches probably found different products. The other 2 weren't compared. RPBE has no dispersion term, so can put a state that dispersion binds, as it does a large adsorbed molecule, far too high. The methods' agreement is therefore also counted without it. A value “on a cluster” is a hybrid's on the slab, corrected to the named method on a cluster that is cut from it, and so isn't independent of that hybrid's."}]}, {"quantity": "the adsorption energy, in eV", "methods_and_checks": [{"for": ["0, (*Ge)₂(*SiCl)GeCl, bond to *Ge (a back bond)", "2, (*Ge)GeCl₃, bond to *Ge (a back bond)"], "about": "Plane-wave PAW DFT on slabs in VASP 6.6.1, with no zero-point terms. A learned potential proposed the structures, r²SCAN+rVV10 converged them, and any other method is a single point on those. Where 17 saddles from the same search were set against experiments, mostly for small molecules on silicon and metals, r²SCAN+rVV10's energy from the gas was off by 0.38 eV on average (70% of their mean size), and too low in 16. Against seven measured activation energies of eliminations from silanes, halodisilanes and germanes in the gas, r²SCAN+rVV10 with zero-point terms was off by 0.18 eV on average (8%), and missed our mark on the changes between like reactions (0.28 eV off, or about 100% of their mean size). On those molecules ωB97M-V (7%) and CCSD(T) (5%) met our marks. The highest step of one atom's removal didn't predict the measured activation energies of eight whole etches of Si and SiO₂, and missed our mark. Three of those, all by halogens or their atoms, had a stage for which no path to a stable product was found, and the other five were off by 0.8 eV on average (about 80%). These checks, and any counts of repeated searches, are from calculations in our DFT code, another code. The quickest 26 of 28 steps that were searched afresh in both codes had the same sort of outcome, though in one a search found only a part of the path. Their r²SCAN+rVV10 barriers and other energies differed by a mean 0.018 eV (under 2%), and by at most 0.05 eV but for two reaction energies (0.13 and 0.28 eV), whose searches probably found different products. The other 2 weren't compared. RPBE has no dispersion term, so can put a state that dispersion binds, as it does a large adsorbed molecule, far too high. The methods' agreement is therefore also counted without it."}, {"for": ["0, (*Ge)₂(*SiCl)GeCl, bond to *SiCl (a dimer bond)", "1, (*Ge)₂GeCl₂, bond to *Ge (a back bond)"], "about": "Plane-wave PAW DFT on slabs in VASP 6.6.1, with no zero-point terms. A learned potential proposed the structures, r²SCAN+rVV10 converged them, and any other method is a single point on those. Where 17 saddles from the same search were set against experiments, mostly for small molecules on silicon and metals, r²SCAN+rVV10's energy from the gas was off by 0.38 eV on average (70% of their mean size), and too low in 16. Against seven measured activation energies of eliminations from silanes, halodisilanes and germanes in the gas, r²SCAN+rVV10 with zero-point terms was off by 0.18 eV on average (8%), and missed our mark on the changes between like reactions (0.28 eV off, or about 100% of their mean size). On those molecules ωB97M-V (7%) and CCSD(T) (5%) met our marks. The highest step of one atom's removal didn't predict the measured activation energies of eight whole etches of Si and SiO₂, and missed our mark. Three of those, all by halogens or their atoms, had a stage for which no path to a stable product was found, and the other five were off by 0.8 eV on average (about 80%). These checks, and any counts of repeated searches, are from calculations in our DFT code, another code. The quickest 26 of 28 steps that were searched afresh in both codes had the same sort of outcome, though in one a search found only a part of the path. Their r²SCAN+rVV10 barriers and other energies differed by a mean 0.018 eV (under 2%), and by at most 0.05 eV but for two reaction energies (0.13 and 0.28 eV), whose searches probably found different products. The other 2 weren't compared. RPBE has no dispersion term, so can put a state that dispersion binds, as it does a large adsorbed molecule, far too high. The methods' agreement is therefore also counted without it. A value “on a cluster” is a hybrid's on the slab, corrected to the named method on a cluster that is cut from it, and so isn't independent of that hybrid's."}]}, {"quantity": "the reaction energy, in eV", "methods_and_checks": [{"for": ["0, (*Ge)₂(*SiCl)GeCl, bond to *Ge (a back bond)", "2, (*Ge)GeCl₃, bond to *Ge (a back bond)"], "about": "Plane-wave PAW DFT on slabs in VASP 6.6.1, with no zero-point terms. A learned potential proposed the structures, r²SCAN+rVV10 converged them, and any other method is a single point on those. Where 17 saddles from the same search were set against experiments, mostly for small molecules on silicon and metals, r²SCAN+rVV10's energy from the gas was off by 0.38 eV on average (70% of their mean size), and too low in 16. Against seven measured activation energies of eliminations from silanes, halodisilanes and germanes in the gas, r²SCAN+rVV10 with zero-point terms was off by 0.18 eV on average (8%), and missed our mark on the changes between like reactions (0.28 eV off, or about 100% of their mean size). On those molecules ωB97M-V (7%) and CCSD(T) (5%) met our marks. The highest step of one atom's removal didn't predict the measured activation energies of eight whole etches of Si and SiO₂, and missed our mark. Three of those, all by halogens or their atoms, had a stage for which no path to a stable product was found, and the other five were off by 0.8 eV on average (about 80%). These checks, and any counts of repeated searches, are from calculations in our DFT code, another code. The quickest 26 of 28 steps that were searched afresh in both codes had the same sort of outcome, though in one a search found only a part of the path. Their r²SCAN+rVV10 barriers and other energies differed by a mean 0.018 eV (under 2%), and by at most 0.05 eV but for two reaction energies (0.13 and 0.28 eV), whose searches probably found different products. The other 2 weren't compared. RPBE has no dispersion term, so can put a state that dispersion binds, as it does a large adsorbed molecule, far too high. The methods' agreement is therefore also counted without it."}, {"for": ["0, (*Ge)₂(*SiCl)GeCl, bond to *SiCl (a dimer bond)", "1, (*Ge)₂GeCl₂, bond to *Ge (a back bond)"], "about": "Plane-wave PAW DFT on slabs in VASP 6.6.1, with no zero-point terms. A learned potential proposed the structures, r²SCAN+rVV10 converged them, and any other method is a single point on those. Where 17 saddles from the same search were set against experiments, mostly for small molecules on silicon and metals, r²SCAN+rVV10's energy from the gas was off by 0.38 eV on average (70% of their mean size), and too low in 16. Against seven measured activation energies of eliminations from silanes, halodisilanes and germanes in the gas, r²SCAN+rVV10 with zero-point terms was off by 0.18 eV on average (8%), and missed our mark on the changes between like reactions (0.28 eV off, or about 100% of their mean size). On those molecules ωB97M-V (7%) and CCSD(T) (5%) met our marks. The highest step of one atom's removal didn't predict the measured activation energies of eight whole etches of Si and SiO₂, and missed our mark. Three of those, all by halogens or their atoms, had a stage for which no path to a stable product was found, and the other five were off by 0.8 eV on average (about 80%). These checks, and any counts of repeated searches, are from calculations in our DFT code, another code. The quickest 26 of 28 steps that were searched afresh in both codes had the same sort of outcome, though in one a search found only a part of the path. Their r²SCAN+rVV10 barriers and other energies differed by a mean 0.018 eV (under 2%), and by at most 0.05 eV but for two reaction energies (0.13 and 0.28 eV), whose searches probably found different products. The other 2 weren't compared. RPBE has no dispersion term, so can put a state that dispersion binds, as it does a large adsorbed molecule, far too high. The methods' agreement is therefore also counted without it. A value “on a cluster” is a hybrid's on the slab, corrected to the named method on a cluster that is cut from it, and so isn't independent of that hybrid's."}], "members": [{"member": "0, (*Ge)₂(*SiCl)GeCl, bond to *Ge (a back bond)", "note": "Its own record lists a doubt. It's to the lowest product found, which is at another bond or site than the path. The path's own is +0.54 eV in r²SCAN+rVV10.", "r²SCAN+rVV10": 0.32, "HSE06-D3(BJ)": 0.41, "rev-vdW-DF2": 0.27, "RPBE": 1.04}, {"member": "0, (*Ge)₂(*SiCl)GeCl, bond to *SiCl (a dimer bond)", "note": "Its own record lists a doubt. It's to the lowest product found. The path's own is +0.08 eV in r²SCAN+rVV10. ", "r²SCAN+rVV10": -0.16, "HSE06-D3(BJ)": -0.12, "rev-vdW-DF2": -0.1, "RPBE": 0.87}, {"member": "1, (*Ge)₂GeCl₂, bond to *Ge (a back bond)", "note": "Its own record lists a doubt. Its layer is crowded, and the value includes that strain or its relief. This value counts from a form of the surface 0.24 eV below the prepared one in r²SCAN+rVV10. In that form Si49's Cl and H have traded places, and the value includes their changing back. ", "r²SCAN+rVV10": 0.0, "HSE06-D3(BJ)": 0.13, "rev-vdW-DF2": 0.04, "RPBE": 0.59}, {"member": "2, (*Ge)GeCl₃, bond to *Ge (a back bond)", "note": "Its own record lists a doubt. Earlier steps left its group in a pit, and the value includes the relief of any strain there. Its layer is crowded, and the value includes that strain or its relief.", "r²SCAN+rVV10": -0.53, "HSE06-D3(BJ)": -0.33, "rev-vdW-DF2": -0.39, "RPBE": -1.83}], "agreement": {"margin": 0.03, "all methods but RPBE": {"on_each_member's_sign": {"agree": 3, "disagree": 0, "too_close_to_tell": 1}, "on_each_pair's_order": {"agree": 6, "disagree": 0}}, "all methods": {"on_each_member's_sign": {"agree": 2, "disagree": 1, "too_close_to_tell": 1}, "on_each_pair's_order": {"agree": 5, "disagree": 1}}, "HSE06-D3(BJ) against r²SCAN+rVV10": {"on_each_member's_sign": {"agree": 3, "disagree": 0, "too_close_to_tell": 1}, "on_each_pair's_order": {"agree": 6, "disagree": 0}, "mean_difference": 0.115, "mean_absolute_difference_as_percent_of_the_mean_size": 45.5, "mean_absolute_difference_in_changes_between_members_as_percent_of_their_mean_size": 19.2}, "rev-vdW-DF2 against r²SCAN+rVV10": {"on_each_member's_sign": {"agree": 3, "disagree": 0, "too_close_to_tell": 1}, "on_each_pair's_order": {"agree": 6, "disagree": 0}, "mean_difference": 0.0475, "mean_absolute_difference_as_percent_of_the_mean_size": 28.7, "mean_absolute_difference_in_changes_between_members_as_percent_of_their_mean_size": 21.8}, "RPBE against r²SCAN+rVV10": {"on_each_member's_sign": {"agree": 2, "disagree": 1, "too_close_to_tell": 1}, "on_each_pair's_order": {"agree": 5, "disagree": 1}, "mean_difference": 0.26, "mean_absolute_difference_as_percent_of_the_mean_size": 360.4, "mean_absolute_difference_in_changes_between_members_as_percent_of_their_mean_size": 262.7}}}]}